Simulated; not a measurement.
{"formula": "CuGaSe2", "space_group": "I-42d", "property": "point defect", "of": {"defect": "N on Se's site"}, "method": {"name": "HSE06 supercell at one k-point, with the atoms relaxed from where r²SCAN left them after a search in PBEsol, and corrected for its size, with r²SCAN's changes of energy in a larger supercell of 128 atoms", "program": "VASP 6.6.1, with our DFT code for the band gap and the permittivities, and pydefect 0.10.1 for the correction", "known_error": "Only two deep acceptors' levels were checked, which were 0.06 and 0.13 eV deeper than measured; those tests had no larger supercell and no relaxation in the hybrid."}, "notes": ["Charges from +1 to −1 were calculated, in a supercell of 48 atoms whose images lie 10.5 Å apart. There, at one mean-value k-point, away from Γ, VASP relaxed 14 defect structures with PBEsol, and then, with r²SCAN, the best at each charge that the defect held. A relaxation stops, often at its first step in the second functional, once it is predicted to gain under 4 meV more in the first or 8 meV in the second, and that gain is counted. One that runs out of steps may have up to 50 meV left. The size correction (after Kumagai and Oba) uses a static permittivity of 11.7 to 12.5 by axis.", "Only the nearest neighbours are listed, so longer bonds may be left out.", "The remaining notes are on the crystal's structure and ground state.", "r²SCAN puts Cu's and Ag's filled d levels too high, so such a compound's gap is typically 0.6 to 1.1 eV too narrow, and can close."], "caution": "Some of these results are doubtful; see the notes after them.", "structure": {"cell": {"a": 5.608, "c": 11.099}, "sites": [["Cu", "4a", 0, 0, 0], ["Ga", "4b", 0, 0, 0.5], ["Se", "8d", 0.2464, 0.25, 0.125]], "relaxed_in": "r²SCAN", "starting_structure": "a measured one from the Crystallography Open Database"}, "values": {"host_band_gap_eV": 1.42, "stable_charges": [0, -1], "transition_levels": [{"charges": "0/-1", "above_valence_band_eV": null, "below_conduction_band_eV": null}]}, "ground_state": {"method": "r²SCAN", "program": "our DFT code", "energy_above_hull_meV_per_atom": 0, "magnetic_order": "none"}, "notes_on_the_results": {"notes": ["VASP then relaxed the perfect cell and three of the defect's structures in HSE06, on the same lattice. The perfect cell's atoms moved by up to 0.03 Å, which gained 0.07 eV, and the defect's structures were given the same moves beforehand. The valence-band top is the perfect cell's highest level, moved by r²SCAN's step from its k-point to the true top. The gap of 1.42 eV is HSE06's by our DFT code on r²SCAN's structure, plus the 0.07 eV by which relaxing widened it at the cell's k-point.", "A carrier that is widely spread in r²SCAN isn't shown to be localised in the hybrid. In so small a cell its exchange with itself and the size correction then make its level too deep, so that isn't settled. In our tests such acceptors came out 0.15 to 0.35 eV deeper than measured.", "With r²SCAN, VASP also relaxed the states that are stable or nearly so in a larger supercell, of 128 atoms whose images lie 15.8 Å apart, and corrected them likewise. That changed their energies by −0.01 eV at −1. HSE06 wasn't run in that cell, and its energies at those charges are given the same changes.", "As the Fermi level rises through the gap, the defect's charge goes from 0 to −1. (0/−1) isn't settled, and came out 0.10 eV above the valence-band top and 1.32 eV below the conduction-band bottom. No positive state was found to be stable in the gap.", "Counting from the valence-band top, the study from r²SCAN's energies, in HSE06's gap of 1.35 eV on r²SCAN's structure, has (0/−1) shallow, about 0.048 eV from the valence-band top by a hydrogen-like model.", "At a charge of −1, it has 2 Ga at 1.89 Å and 2 Cu at 1.99 Å, where Se had 2 Cu at 2.42 Å and 2 Ga at 2.42 Å, and lies 0.3 Å off the site. At a charge of 0, with one unpaired electron and 62% of the atoms' spin on two Cu and one N, it has 2 Ga at 1.91 Å and 2 Cu at 1.99 Å, where Se had 2 Cu at 2.42 Å and 2 Ga at 2.42 Å, and lies 0.3 Å off the site.", "The defect's own relaxation in HSE06 gained 0.02 eV at +1, 0.03 eV at 0 and 0.01 eV at −1."]}, "run_times": {"this_property": ["Our DFT code, r²SCAN single point (8 atoms, 75 k-points): 12 s on 4 vCPUs (Intel Xeon).", "Our DFT code, HSE06 single point with band energies (8 atoms, 5×5×5 k-mesh, bands at 1 k-point): 2.5 min on 16 vCPUs (Intel Xeon).", "Our DFT code, r²SCAN single point with band energies (8 atoms, 5×5×5 k-mesh, bands at 4 k-points): 17 s on 4 vCPUs (Intel Xeon).", "Our DFT code, r²SCAN DFPT Γ-point phonons, permittivity and Born charges with their ground state (8 atoms, 245 k-points, 245-point k-mesh for the density and further k-points of its own for the field's response): 2.4 min on 16 vCPUs (Intel Xeon).", "pydefect, finite-size charge corrections, 16 runs: 1 to 3 s each on 4 vCPUs, summing to 29 s.", "Its runs, timed or not, include those on the perfect crystal, and the semilocal search for the defect's structures."]}}